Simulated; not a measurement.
{"formula": "OsP2", "space_group": "Pnnm", "property": "relaxed structure and ground state", "method": {"name": "HSEsol", "program": "dft", "in_general": "The crystal is relaxed with density functional theory in a plane-wave PAW code, using HSEsol, a hybrid of PBEsol with a quarter of exact exchange at short range, with spin. DFT starts from a learned potential's guess (PET-MAD or PET-OMat) where that lies near the starting structure, and from the starting structure too where the guess goes far. A few collinear magnetic orders are tried wherever a moment survives, and the relaxation keeps the starting symmetry unless such an order lowers it. All this is at 0 K, for perfectly ordered crystals, without zero-point energy, spin–orbit coupling, a Hubbard U or long-range dispersion forces. Here r²SCAN relaxes each crystal first and searches its magnetic orders. HSEsol then relaxes it again on a coarser k-mesh, and its energy is corrected to the usual mesh by the change that r²SCAN shows between the two. In HSE06, where we tested it, that leaves an error of about 2 meV per atom in an insulator, and up to 20 in a metal. Where both functionals give a crystal no moments and a gap of over 0.15 eV, and r²SCAN shows that the coarser mesh displaces its structure, that is corrected in the same way.", "caveats": ["HSEsol keeps HSE06's screening length, which HSE06's authors chose partly by its agreement with 13 solids' measured band gaps, and this crystal may have been among them."]}, "values": {"volume_Å3_per_atom": 14.31, "density_g_per_cm3": 9.75, "formation_energy_eV_per_atom": -0.731, "band_gap_eV": 1.44, "least_direct_gap_eV": 1.85, "magnetic_order": "none"}, "structure": {"cell": {"a": 5.065, "b": 5.863, "c": 2.892}, "sites": [["Os", "2a", 0, 0, 0], ["P", "4g", 0.1625, 0.3726, 0]], "relaxed_in": "HSEsol", "starting_structure": "a measured one from the Crystallography Open Database", "before_relaxation": {"space_group": "Pnnm", "cell": {"a": 5.101, "b": 5.902, "c": 2.918}, "sites": [["Os", "2a", 0, 0, 0], ["P", "4g", 0.1634, 0.3723, 0]]}}, "measured": ["Measured at an unlisted temperature: a = 5.101 Å, b = 5.902 Å and c = 2.918 Å (Acta Chemica Scandinavica A 31, 253, 1977; COD 9009916). The relaxed volume is 2.2% smaller. In the measured cell, the relaxed fractional coordinates put every atom within 0.01 Å of its measured place."], "notes_on_the_results": {"notes": ["Relaxed OsP₂: space group Pnnm, 6 atoms in the primitive cell, 14.31 Å³ per atom, 9.75 g/cm³", "Neighbours: Os has 6 P (2 at 2.33 and 4 at 2.36 Å) and 2 Os at 2.89 Å [OsP₆ octahedron, angles 76 to 104°]. P has 1 P at 2.22 Å and 3 Os (1 at 2.33 and 2 at 2.36 Å).", "Formation energy: −0.731 eV per atom, from hcp Os (space group P6_3/mmc) and black P (space group Cmce; measured enthalpies start from red P or else from white P, which lies higher).", "Magnetism: no moments. No lower state with moments came from a search in r²SCAN, or from a start with high spins in HSEsol.", "r²SCAN had relaxed the crystal to 14.78 Å³ per atom.", "Band gap (HSEsol): 1.44 eV, indirect, from a point near k = (0.5, 0.5, 0.15) to a point near k = (0, 0, 0.17). The least direct gap is 1.85 eV, at a point near k = (0, 0.24, 0.19). On this structure r²SCAN's gap is 0.95 eV, from a point near k = (0, 0.37, 0.19) to a point near k = (0, 0, 0.17), and its least direct gap is 1.30 eV. Here k is in the reciprocal axes of the conventional cell."]}, "run_times": {"this_calculation": ["The learned potential PET-MAD, first guess at the structure, which DFT may not use (6 atoms): 11 s on 4 vCPUs (AMD EPYC).", "r²SCAN single point, 4 runs (6 atoms): from 5 s (108 k-points) to 8 s (480 k-points) on 4 vCPUs (Intel Xeon), summing to 28 s.", "r²SCAN relaxation (6 atoms, 216 k-points, 6 steps): 11 s on 4 vCPUs (Intel Xeon).", "HSEsol single point, 3 runs (6 atoms, 108 k-points): from 14 s to 40 s (spin-polarised) on 16 vCPUs (Intel Xeon), summing to 92 s.", "HSEsol relaxation (6 atoms, 108 k-points, 7 steps): 79 s on 16 vCPUs (Intel Xeon).", "r²SCAN single point with band energies, 3 runs (6 atoms, 270 k-points): from 8 s (bands at 53 k-points) to 12 s (bands at 256 k-points) on 4 vCPUs (Intel Xeon), summing to 31 s.", "HSEsol single point with band energies (6 atoms, 250 k-points, bands at 7 k-points): 2.4 min on 16 vCPUs (AMD EPYC).", "Together these used 89 vCPU-minutes."]}}